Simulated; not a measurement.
{"formula": "Ta3Te2", "space_group": "I4/mmm", "property": "Bader charges", "method": {"name": "r²SCAN+rVV10, with Bader's analysis of the density", "program": "our DFT code", "known_error": "In our tests on over 100 crystals, our DFT code's and VASP's mean charges of an element differed by 0.01 e in the median, and by about 0.3 e at most, in perchlorates, where our DFT code's match a calculation with all the electrons."}, "notes": ["Sites are numbered by element in the order of the structure's list, and are given only where an element's atoms differ by 0.05 e or more.", "A Bader charge is not an oxidation state: in a salt it's usually smaller, and in an alloy it also counts how the atoms share the space.", "Our own script averages the atoms' charges, and gives any maximum of the density on a bond between two like atoms of a non-metal or metalloid to those atoms.", "Electrons between the atoms, as in an electride, count as an atom's unless the density has a maximum there.", "The values leave out spin–orbit coupling."], "structure": {"cell": {"a": 3.475, "c": 18.498}, "sites": [["Ta", "2a", 0, 0, 0], ["Ta", "4e", 0, 0, 0.4196], ["Te", "4e", 0, 0, 0.1625]], "relaxed_in": "r²SCAN+rVV10", "starting_structure": "a calculated one from the Alexandria database"}, "values": {"mean_charges_e": {"Ta": 0.47, "Te": -0.7}, "charges_of_unlike_sites_e": {"Ta1": 0.28, "Ta2": 0.56}, "mean_basin_volumes_Å3": {"Ta": 16.9, "Te": 30.5}}, "ground_state": {"method": "r²SCAN+rVV10", "program": "our DFT code", "energy_above_hull_meV_per_atom": 16, "magnetic_order": "none"}, "run_times": {"this_property": ["Our DFT code, r²SCAN+rVV10 single point with Bader charges (5 atoms, 800 k-points): 13 s on 4 vCPUs (AMD EPYC)."]}}